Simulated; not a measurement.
{"material": "amorphous SiO₂/largely crystalline HfO₂ with an oxide layer of 50% La and 50% W, at 10.9×10¹⁴ cations/cm²", "family": "thinner and thicker dipole layers between amorphous silica and largely crystalline hafnia", "design": {"dopant": "W", "codopant": "La", "share": 50, "cations": 12}, "added_cations_1e14_per_cm2": {"La": 5.44, "W": 5.44}, "method": "Learned potentials made this structure. NEP89 quenched the two films, and PET-MAD relaxed them, and then, with every mass set to 25 u, melted the middle of the stack at 5000 K, held it at 3200 K for 4.5 ps, cooled it to 1400 K in 9 ps and then to 100 K, and relaxed it. r²SCAN at 500 eV (PAW, Γ point, dipole correction) then relaxed it for up to 12 steps, towards 0.12 eV/Å. Atoms tagged 0 stayed where the potentials put them, and those tagged 2 moved as one body. The undoped stacks' and crystalline oxides' values were calculated beforehand in the DFT code, with the same PAW files. A threshold shift is the vacuum step of a blank, which is the same stack with a layer of HfO₂, less this stack's. The blank's layer has as many cations as this one. What HSE06 adds to the blank is taken from a blank with eight. No cell was tested for whether bonds still join the silica to the hafnia.", "check_against_measurements": "At this dose the method failed its check. With La, Al and Y, mean shifts from the blank were 0.37 V off, where predicting no shift gives 0.29, though the three came out in the measured order. From the stack with no layer, which wasn't the check's zero, they were 0.20 V off. The measured values were interpolated or scaled from other doses, and the other elements and quantities are unchecked at this one. Measured with La alone, in other stacks: −55 mV for each 10¹⁴/cm² (Suarez-Segovia et al., IEEE Electron Device Letters), and −0.35 V from a cap of unknown dose (Sato et al., VLSI Symposium 2008). No measured shift was compared for W.", "limits": "There is no silicon channel, gate metal or fixed charge, and the layer was put at the interface by hand. The potentials have no explicit long-range electrostatics. PET-MAD's energies favour large dipoles more than r²SCAN's do, so it probably exaggerates differences between layers. The slab's free faces can set its gap. The melt's height is fixed by an assumed volume for each oxide, which the added thickness mostly repeats.", "note": "This is one small glass. Its step scatters from glass to glass by 0.6 to 1.2 V, depending on the layer, so only the mean of many is a prediction. A state's shares are as the DFT code divides it among the atoms, and another division would give other shares.", "zero_of_the_shifts": "The blank only adds HfO₂ to HfO₂, which should shift nothing, yet its vacuum step lies 0.41 ± 0.05 V from that of the stack with no layer, for an unknown cause. So the zero of these shifts is unsure by about that much, and those from the blank were mostly more negative than the measured ones.", "threshold_shift_of_all_cells_V": {"mean": -0.725, "standard_error": 0.071, "cells": 125, "mean_from_the_stack_with_no_layer": -0.318}, "r2SCAN": {"vacuum_step_hafnia_less_silica_eV": -0.22, "slab_gap_eV": 2.987, "highest_filled_state_shares": {"O": 0.92, "Si": 0.02, "Hf": 0.01, "La": 0.04, "W": 0.01}, "lowest_empty_state_shares": {"O": 0.36, "Si": 0.0, "Hf": 0.05, "La": 0.01, "W": 0.58}, "threshold_shift_V": -1.804, "largest_force_left_eV_per_angstrom": 0.155, "dopants": {"La": {"effective_coordination_number": 5.77, "oxygen_bond_angstrom": 2.433, "share_of_its_oxygens_on_Si": 0.3, "share_of_its_oxygens_on_Hf": 0.33}, "W": {"effective_coordination_number": 4.85, "oxygen_bond_angstrom": 1.859, "share_of_its_oxygens_on_Si": 0.07, "share_of_its_oxygens_on_Hf": 0.55}}, "Si_O_Si_bridges": 43, "oxygens_on_one_Si": 10, "O_O_bonds": 0}, "structure_from_the_learned_potentials": {"cell_angstrom": [10.5, 10.5, 32.0], "elements": "O Si Si Si O O O Si O O O O O O O Si O O Si Si O O Si O O Si O O Si O Si O Si O Si O O O Si O O O O O Si Si O O O Si O O O O Si O O Si O O O O O Si O Si O Si Si Si O O O O O Hf O Hf O O Hf Hf Hf Hf Hf O O O Hf O O O O Hf O Hf O O O O O O O O O O O O O Hf O Hf Hf O Hf Hf O O O O Hf Hf O O O Hf O O Hf O Hf Hf Hf O O O Hf O O O O Hf O O O O O La O W O O O O O O O O O O La O La W La O O W O O O W O W O La O O O W O La O", "tags": "111010100110101011000100100011101000011111101111011010101000010100111010111121111111212121222221221212221222122122211111211122211122221122122121111111111111111111111111111111111111111", "positions_angstrom": [[0.737, 8.327, 12.735], [6.495, 10.48, 9.963], [1.903, 7.586, 11.823], [6.634, 8.382, 7.515], [5.416, 2.575, 13.177], [3.826, 2.789, 8.83], [7.886, 0.055, 10.791], [9.465, 2.589, 8.283], [0.504, 2.255, 7.819], [1.225, 4.822, 15.464], [1.457, 7.732, 10.265], [0.215, 10.23, 7.776], [5.243, 9.937, 10.857], [9.564, 5.928, 6.095], [6.291, 1.728, 9.716], [0.152, 10.073, 6.141], [0.642, 3.424, 11.621], [7.291, 3.489, 11.373], [8.408, 1.641, 5.846], [4.251, 2.934, 7.29], [5.741, 6.997, 7.517], [5.821, 7.661, 12.287], [5.97, 5.375, 7.438], [7.142, 5.053, 6.374], [5.177, 5.546, 19.146], [5.689, 0.572, 6.108], [8.088, 7.968, 6.972], [10.138, 7.206, 8.406], [0.154, 2.059, 10.889], [1.842, 5.974, 12.166], [6.331, 3.443, 10.021], [8.391, 1.663, 7.481], [3.556, 3.437, 10.302], [6.766, 9.087, 8.957], [2.854, 0.858, 6.154], [1.548, 0.157, 5.482], [4.211, 0.313, 5.438], [1.22, 1.151, 10.013], [10.454, 7.154, 9.938], [1.947, 2.857, 18.75], [4.984, 4.043, 10.7], [8.861, 9.551, 12.965], [2.383, 4.523, 10.064], [4.683, 4.481, 6.991], [9.578, 8.161, 12.487], [4.88, 8.937, 12.138], [8.893, 6.985, 13.278], [9.42, 2.4, 9.877], [3.076, 2.492, 6.229], [6.977, 2.908, 12.896], [10.451, 5.594, 10.4], [6.43, 4.784, 8.873], [9.429, 7.993, 10.865], [9.149, 4.119, 7.886], [4.658, 7.713, 16.247], [2.651, 0.53, 7.764], [3.253, 8.418, 12.121], [9.586, 7.378, 6.872], [9.504, 0.503, 5.447], [8.792, 3.213, 5.447], [6.974, 1.133, 5.257], [3.216, 2.616, 11.671], [6.045, 9.573, 6.602], [3.774, 2.716, 13.24], [5.433, 1.809, 7.144], [8.686, 4.574, 6.392], [10.062, 1.103, 12.036], [8.598, 0.426, 12.177], [1.202, 4.871, 11.116], [1.196, 0.878, 8.398], [7.672, 1.399, 13.106], [10.424, 8.464, 5.975], [8.391, 2.476, 23.043], [3.898, 6.444, 15.464], [3.46, 7.493, 21.051], [8.422, 6.389, 21.302], [10.191, 1.121, 24.928], [3.146, 3.789, 22.564], [8.456, 10.224, 22.848], [9.988, 5.172, 20.907], [1.334, 1.249, 21.343], [10.205, 3.938, 22.557], [10.199, 9.036, 22.597], [6.694, 8.985, 22.642], [6.691, 4.9, 26.316], [1.687, 8.311, 19.102], [4.942, 8.852, 26.681], [4.95, 2.422, 23.051], [4.942, 7.484, 25.21], [3.325, 4.695, 20.611], [3.186, 3.65, 24.73], [6.69, 6.368, 24.922], [10.194, 3.65, 24.733], [10.19, 4.899, 26.319], [3.189, 1.121, 24.925], [8.357, 1.169, 21.428], [4.938, 3.603, 26.681], [1.443, 8.849, 26.682], [8.419, 5.023, 22.886], [10.19, 6.369, 24.926], [10.142, 2.406, 21.174], [1.443, 3.602, 26.693], [1.44, 0.792, 26.743], [8.44, 0.795, 26.742], [3.72, 10.12, 21.006], [8.437, 6.047, 26.74], [6.698, 3.648, 24.733], [4.942, 0.793, 26.735], [4.923, 4.965, 22.693], [4.941, 2.234, 25.209], [6.698, 8.897, 24.727], [0.089, 9.36, 19.279], [1.44, 7.484, 25.208], [1.44, 6.046, 26.74], [8.441, 7.486, 25.208], [3.668, 4.027, 18.666], [9.968, 7.915, 20.843], [5.031, 1.133, 19.588], [1.589, 0.455, 19.448], [1.42, 7.772, 22.986], [10.191, 10.146, 26.313], [3.217, 8.874, 22.586], [6.867, 4.974, 20.899], [6.58, 10.404, 21.2], [3.192, 6.37, 24.926], [6.693, 10.149, 26.312], [10.193, 8.898, 24.726], [6.548, 2.314, 21.255], [6.722, 3.828, 22.627], [8.482, 7.706, 23.016], [1.44, 2.237, 25.217], [8.443, 2.238, 25.215], [3.19, 10.145, 26.312], [8.446, 3.604, 26.692], [10.051, 10.437, 20.953], [8.013, 6.374, 19.125], [3.19, 4.898, 26.317], [6.694, 1.12, 24.922], [4.955, 10.356, 23.001], [4.942, 6.046, 26.743], [8.444, 8.852, 26.683], [5.04, 6.264, 21.155], [3.19, 8.897, 24.725], [4.959, 7.75, 23.092], [6.075, 7.864, 15.442], [7.874, 1.081, 19.259], [0.665, 8.478, 15.591], [6.315, 10.268, 15.191], [10.214, 0.338, 17.87], [2.923, 4.826, 15.774], [2.326, 0.619, 16.793], [1.505, 4.945, 22.553], [9.57, 8.169, 17.971], [9.12, 6.313, 15.866], [5.63, 3.244, 18.416], [4.732, 7.717, 17.83], [3.585, 3.349, 16.584], [3.898, 9.132, 15.91], [3.498, 4.142, 14.026], [6.628, 7.569, 21.158], [6.822, 6.353, 13.865], [7.575, 3.936, 13.982], [8.832, 3.877, 16.123], [6.554, 1.606, 18.206], [3.71, 9.582, 18.652], [3.27, 2.096, 21.317], [3.069, 1.528, 14.031], [9.572, 8.011, 16.196], [5.75, 0.148, 17.462], [7.288, 1.909, 16.552], [8.142, 3.696, 18.473], [4.979, 1.056, 21.529], [1.433, 2.49, 23.064], [1.13, 1.516, 17.726], [2.758, 5.435, 17.636], [2.451, 9.956, 14.428], [4.848, 9.889, 13.442], [8.396, 9.197, 15.614], [1.494, 10.221, 22.585], [6.947, 5.072, 18.58], [6.833, 5.284, 16.82], [1.452, 6.353, 20.524], [0.224, 2.562, 16.594]]}, "structure_after_r2SCAN": {"cell_angstrom": [10.5, 10.5, 32.0], "elements": "O Si Si Si O O O Si O O O O O O O Si O O Si Si O O Si O O Si O O Si O Si O Si O Si O O O Si O O O O O Si Si O O O Si O O O O Si O O Si O O O O O Si O Si O Si Si Si O O O O O Hf O Hf O O Hf Hf Hf Hf Hf O O O Hf O O O O Hf O Hf O O O O O O O O O O O O O Hf O Hf Hf O Hf Hf O O O O Hf Hf O O O Hf O O Hf O Hf Hf Hf O O O Hf O O O O Hf O O O O O La O W O O O O O O O O O O La O La W La O O W O O O W O W O La O O O W O La O", "tags": "111010100110101011000100100011101000011111101111011010101000010100111010111121111111212121222221221212221222122122211111211122211122221122122121111111111111111111111111111111111111111", "positions_angstrom": [[1.027, 8.436, 12.566], [6.566, 10.475, 9.964], [2.101, 7.526, 11.678], [6.634, 8.382, 7.515], [5.305, 2.397, 13.076], [3.826, 2.789, 8.83], [8.014, 0.017, 10.701], [9.465, 2.589, 8.283], [0.504, 2.255, 7.819], [1.058, 4.311, 15.57], [1.581, 7.631, 10.141], [0.215, 10.23, 7.776], [5.367, 9.941, 10.915], [9.564, 5.928, 6.095], [6.314, 1.698, 9.685], [0.152, 10.073, 6.141], [0.663, 3.424, 11.633], [7.248, 3.406, 11.384], [8.408, 1.641, 5.846], [4.251, 2.934, 7.29], [5.741, 6.997, 7.517], [6.201, 7.669, 12.218], [5.97, 5.375, 7.438], [7.142, 5.053, 6.374], [5.189, 4.871, 19.021], [5.689, 0.572, 6.108], [8.088, 7.968, 6.972], [10.138, 7.206, 8.406], [0.158, 2.073, 10.893], [1.886, 5.961, 12.13], [6.315, 3.408, 10.019], [8.391, 1.663, 7.481], [3.547, 3.412, 10.294], [6.766, 9.087, 8.957], [2.854, 0.858, 6.154], [1.548, 0.157, 5.482], [4.211, 0.313, 5.438], [1.189, 1.128, 10.009], [10.54, 7.116, 9.912], [1.982, 2.112, 18.701], [4.972, 4.026, 10.692], [9.047, 9.53, 12.94], [2.389, 4.506, 10.044], [4.683, 4.481, 6.991], [9.866, 8.202, 12.481], [5.094, 8.811, 12.104], [9.382, 6.997, 13.374], [9.432, 2.435, 9.875], [3.076, 2.492, 6.229], [6.867, 2.696, 12.854], [10.477, 5.562, 10.374], [6.43, 4.784, 8.873], [9.586, 7.977, 10.889], [9.149, 4.119, 7.886], [4.705, 7.119, 16.127], [2.651, 0.53, 7.764], [3.547, 8.155, 11.914], [9.586, 7.378, 6.872], [9.504, 0.503, 5.447], [8.792, 3.213, 5.447], [6.974, 1.133, 5.257], [3.178, 2.489, 11.558], [6.045, 9.573, 6.602], [3.656, 2.436, 13.151], [5.433, 1.809, 7.144], [8.686, 4.574, 6.392], [10.038, 1.172, 12.057], [8.645, 0.365, 12.135], [1.224, 4.853, 11.111], [1.196, 0.878, 8.398], [7.575, 1.201, 13.026], [10.424, 8.464, 5.975], [8.481, 1.563, 22.877], [3.705, 5.956, 15.51], [3.543, 6.729, 20.868], [8.512, 5.502, 21.134], [10.274, 0.166, 24.757], [3.209, 2.944, 22.425], [8.542, 9.307, 22.678], [10.078, 4.292, 20.752], [1.49, 0.343, 21.209], [10.294, 3.031, 22.385], [10.275, 8.123, 22.419], [6.786, 8.095, 22.483], [6.774, 3.945, 26.146], [1.735, 7.56, 18.958], [5.025, 7.897, 26.51], [5.056, 1.467, 22.891], [5.025, 6.529, 25.04], [3.422, 3.958, 20.536], [3.269, 2.694, 24.56], [6.774, 5.412, 24.751], [10.277, 2.694, 24.563], [10.273, 3.943, 26.149], [3.272, 0.165, 24.755], [8.47, 0.281, 21.272], [5.021, 2.647, 26.51], [1.526, 7.893, 26.512], [8.497, 4.11, 22.709], [10.273, 5.413, 24.756], [10.267, 1.502, 21.013], [1.526, 2.646, 26.522], [1.523, -0.164, 26.572], [8.524, -0.16, 26.571], [3.617, 9.419, 20.902], [8.52, 5.091, 26.569], [6.781, 2.692, 24.563], [5.025, -0.162, 26.564], [5.007, 4.051, 22.603], [5.024, 1.279, 25.039], [6.781, 7.942, 24.557], [0.112, 8.532, 19.059], [1.523, 6.528, 25.037], [1.522, 5.09, 26.57], [8.524, 6.53, 25.038], [3.65, 3.303, 18.582], [10.006, 7.04, 20.632], [5.14, 0.284, 19.482], [1.605, -0.322, 19.25], [1.494, 6.861, 22.79], [10.274, 9.19, 26.143], [3.264, 8.017, 22.427], [6.871, 4.144, 20.759], [6.653, 9.558, 21.079], [3.275, 5.414, 24.755], [6.776, 9.193, 26.142], [10.276, 7.942, 24.556], [6.641, 1.474, 21.076], [6.809, 2.947, 22.468], [8.578, 6.784, 22.854], [1.523, 1.281, 25.046], [8.526, 1.283, 25.044], [3.273, 9.19, 26.142], [8.529, 2.648, 26.521], [10.154, 9.544, 20.8], [8.121, 5.493, 18.994], [3.273, 3.942, 26.147], [6.777, 0.164, 24.752], [5.016, 9.394, 22.817], [5.025, 5.09, 26.572], [8.527, 7.896, 26.513], [5.081, 5.449, 21.116], [3.273, 7.942, 24.555], [5.026, 6.8, 22.914], [6.059, 7.173, 15.229], [7.984, 0.249, 19.135], [0.797, 7.858, 15.307], [6.47, 9.714, 15.184], [10.29, -0.473, 17.65], [2.779, 4.346, 15.806], [2.373, 0.09, 16.624], [1.565, 4.054, 22.419], [9.742, 7.335, 17.613], [9.03, 5.64, 15.509], [5.575, 2.497, 18.372], [4.889, 7.091, 17.702], [3.572, 2.856, 16.476], [4.02, 8.587, 15.857], [3.265, 3.777, 13.997], [6.718, 6.718, 21.008], [7.227, 6.093, 13.64], [7.518, 3.668, 13.946], [8.82, 3.262, 16.031], [6.669, 0.951, 18.162], [3.779, 8.883, 18.506], [3.374, 1.344, 21.128], [2.938, 1.172, 13.779], [9.694, 7.302, 15.828], [5.868, -0.498, 17.359], [7.324, 1.254, 16.435], [8.012, 2.789, 18.403], [5.062, 0.191, 21.398], [1.529, 1.581, 22.905], [1.12, 0.814, 17.639], [2.648, 4.793, 17.725], [2.583, 9.577, 14.406], [4.907, 9.647, 13.468], [8.482, 8.537, 15.446], [1.542, 9.326, 22.483], [6.903, 4.283, 18.524], [6.84, 4.528, 16.773], [1.524, 5.542, 20.334], [0.161, 1.916, 16.615]]}, "run_times": ["melt and quench of 2 cells with the learned potential PET-MAD, 64 runs (183 atoms): 2,870 to 6,989 s each on 4 vCPUs (AMD EPYC, Intel Xeon).", "r²SCAN relaxation, 127 runs (183 atoms): 169 to 1,057 s each on 16 vCPUs (AMD EPYC, Intel Xeon).", "HSE06 single point, 3 runs (183 atoms): 567 to 1,254 s each on 16 vCPUs (AMD EPYC, Intel Xeon)."]}